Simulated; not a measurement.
{"formula": "Ca2PdPt2", "space_group": "Immm", "property": "relaxed structure and formation energy", "method": {"name": "r²SCAN", "program": "our DFT code", "known_error": "On alloys and other crystals with few anions or none in our tests, it missed measured formation enthalpies by 0.05 eV per atom and volumes by 1.5% on average. Its competing phases and elements may have used any of our builds. Put on one zero, their energies agreed within 0.13 meV per atom in nine of ten, but about one magnetic run in fifty ended in another state."}, "notes": ["A learned potential took the relaxation's first steps, and DFT finished it. No distortion of lower symmetry was looked for, except any that an order of spins or orbitals brings, so the crystal may be unstable against one.", "The values with spin–orbit coupling rest on a further run, with no atom moved. All the others leave it out. In our tests on six compounds, our DFT code and VASP differed by 0.01 eV per atom on average in the coupling's effect on the formation energy.", "The hull is built from a list of measured and predicted phases of these elements, in the same method. Most of those were relaxed by a learned potential and then loosely by DFT, which in a few left the potential's cell as it was.", "In our tests the cohesive energies of 22 transition metals missed by 0.4 eV per atom on average, and a compound carries its elements' errors in proportion.", "The states at the Fermi level are averaged over about 0.1 eV.", "The formation energy is relative to fcc Ca, fcc Pd (ferromagnetic in r²SCAN, unlike the real metal; the moments lower that metal by about 10 meV per Pd atom) and fcc Pt.", "Our list of phases has no other structure of this formula, so none was compared."], "structure": {"cell": {"a": 4.529, "b": 5.43, "c": 8.485}, "sites": [["Ca", "4i", 0, 0, 0.3029], ["Pd", "2b", 0, 0.5, 0.5], ["Pt", "4g", 0, 0.2588, 0]], "relaxed_in": "r²SCAN", "before_relaxation": {"source": "a calculated one from the Alexandria database", "space_group": "Immm", "cell": {"a": 4.567, "b": 5.477, "c": 8.529}, "sites": [["Ca", "4i", 0, 0, 0.3028], ["Pd", "2b", 0, 0.5, 0.5], ["Pt", "4g", 0, 0.259, 0]]}}, "values": {"formation_energy_eV_per_atom": -0.912, "energy_above_hull_meV_per_atom": 3, "cohesive_energy_eV_per_atom": 4.84, "band_gap_eV": 0.0, "states_at_fermi_level_per_eV_per_atom": 0.36, "unenhanced_sommerfeld_coefficient_mJ_per_K2_per_mol_of_atoms": 0.85, "density_g_per_cm3": 9.18, "volume_Å3_per_atom": 20.87, "magnetic_order": "none", "formation_energy_with_spin_orbit_eV_per_atom": -0.884, "band_gap_with_spin_orbit_eV": 0.0, "states_at_fermi_level_with_spin_orbit_per_eV_per_atom": 0.35, "dimensions_of_bonding": 3, "is_polar": false, "nearest_neighbours_Å": {"Pt–Pt": 2.62, "Pd–Pt": 2.66, "Ca–Pt": 2.93}, "neighbours": {"Ca": "6 Pt (2 at 2.93 and 4 at 3.10 Å), 4 Pd (2 at 3.19 and 2 at 3.43 Å) and 5 Ca (1 at 3.34 and 4 at 3.65 Å)", "Pd": "4 Pt at 2.66 Å and 8 Ca (4 at 3.19 and 4 at 3.43 Å) [distorted icosahedron]", "Pt": "2 Pt at 2.62 and 2.81 Å, 2 Pd at 2.66 Å and 6 Ca (2 at 2.93 and 4 at 3.10 Å)"}, "lowest_mixture_of_other_formulas": [{"formula": "CaPdPt", "space_group": "Imma", "share_of_atoms": 0.6, "formation_energy_eV_per_atom": -0.879, "structure_is_from": "OQMD"}, {"formula": "CaPt", "space_group": "P6_3/mmc", "share_of_atoms": 0.4, "formation_energy_eV_per_atom": -0.971, "structure_is_by_analogy": true}], "energy_above_that_mixture_meV_per_atom": 3}, "notes_on_the_results": {"notes": ["The relaxed crystal is itself among the listed phases, one from Alexandria.", "No lower state came from starting with parallel or opposed spins."]}, "run_times": {"relaxation_and_ground_state": ["The learned potential PET-MAD, first guess at the structure, which DFT may not use (5 atoms): 11 s on 4 vCPUs (AMD EPYC).", "Our DFT code, r²SCAN single point, 9 runs: from 8 s (5 atoms, 96 k-points, spin-polarised) to 20 s (10 atoms, 150 k-points, spin-polarised, light settings) on 4 vCPUs (AMD EPYC), summing to 1.9 min.", "Our DFT code, r²SCAN single point, 3 runs (10 atoms, 192 k-points, spin-polarised, light settings): 9 to 12 s each on 16 vCPUs (AMD EPYC), summing to 31 s.", "Our DFT code, r²SCAN relaxation (5 atoms, 432 k-points, 6 steps): 21 s on 4 vCPUs (AMD EPYC).", "Our DFT code, r²SCAN single point with band energies (5 atoms, 480 k-points, bands at 306 k-points): 20 s on 4 vCPUs (AMD EPYC).", "Our DFT code, r²SCAN single point with density of states (5 atoms, 245 k-points, 1,960-point k-mesh for the density of states): 13 s on 4 vCPUs (AMD EPYC).", "Our DFT code, r²SCAN+SOC single point with density of states (5 atoms, 245 k-points, 1,960-point k-mesh for the density of states): 21 s on 16 vCPUs (AMD EPYC).", "Together these used 26 vCPU-minutes."]}}